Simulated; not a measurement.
{"material": "amorphous SiO₂/largely crystalline HfO₂ with an oxide layer of 50% Li and 50% U", "family": "dipole layers between amorphous silica and largely crystalline hafnia", "design": {"dopant": "Li", "codopant": "U", "share": 50}, "added_cations_1e14_per_cm2": {"Li": 3.63, "U": 3.63}, "method": "Learned potentials made this structure. NEP89 quenched the two films, and PET-MAD relaxed them, and then, with every mass set to 25 u, melted the middle of the stack at 5000 K, held it at 3200 K for 4.5 ps, cooled it to 1400 K in 9 ps and then to 100 K, and relaxed it. r²SCAN at 500 eV (PAW, Γ point, dipole correction) then relaxed it for up to 12 steps, towards 0.12 eV/Å. Atoms tagged 0 stayed where the potentials put them, and those tagged 2 moved as one body. The undoped stacks' and crystalline oxides' values were calculated beforehand in the DFT code, with the same PAW files. A threshold shift is the vacuum step of a blank, which is the same stack with a layer of HfO₂, less this stack's.", "check_against_measurements": "This method missed its check: for six elements, differences between mean shifts were 0.32 V off, where 0.25 was allowed and predicting no change gives 0.44. That supports a large change's direction, and not its size. The other quantities are unchecked. No measured shift was compared for Li. No measured shift was compared for U.", "limits": "There is no silicon channel, gate metal or fixed charge, and the layer was put at the interface by hand. The potentials have no explicit long-range electrostatics. PET-MAD's energies favour large dipoles more than r²SCAN's do, so it probably exaggerates differences between layers. The slab's free faces can set its gap. The melt's height is fixed by an assumed volume for each oxide, which the added thickness mostly repeats.", "note": "This is one small glass. Its step scatters from glass to glass by 0.6 to 1.2 V, depending on the layer, so only the mean of many is a prediction. A state's shares are as the DFT code divides it among the atoms, and another division would give other shares.", "zero_of_the_shifts": "The blank only adds HfO₂ to HfO₂, which should shift nothing, yet its vacuum step lies 0.26 ± 0.05 V from that of the stack with no layer, for an unknown cause. So the zero of these shifts is unsure by about that much, and those from the blank were mostly more negative than the measured ones.", "threshold_shift_of_all_cells_V": {"mean": -0.603, "standard_error": 0.077, "cells": 122, "mean_from_the_stack_with_no_layer": -0.338}, "r2SCAN": {"vacuum_step_hafnia_less_silica_eV": -0.593, "slab_gap_eV": 1.84, "highest_filled_state_shares": {"O": 0.95, "Si": 0.0, "Hf": 0.04, "Li": 0.0, "U": 0.01}, "lowest_empty_state_shares": {"O": 0.1, "Si": 0.0, "Hf": 0.0, "Li": 0.0, "U": 0.9}, "threshold_shift_V": -1.261, "largest_force_left_eV_per_angstrom": 0.105, "dopants": {"Li": {"effective_coordination_number": 3.38, "oxygen_bond_angstrom": 1.921, "share_of_its_oxygens_on_Si": 0.36, "share_of_its_oxygens_on_Hf": 0.71}, "U": {"effective_coordination_number": 4.22, "oxygen_bond_angstrom": 2.001, "share_of_its_oxygens_on_Si": 0.06, "share_of_its_oxygens_on_Hf": 0.69}}, "Si_O_Si_bridges": 43, "oxygens_on_one_Si": 10, "O_O_bonds": 0}, "structure_from_the_learned_potentials": {"cell_angstrom": [10.5, 10.5, 29.0], "elements": "O O O O O O O O O O Si O O Si O Si O Si Si Si O O Si O Si Si O O O O O O O O O Si Si Si Si O O O O Si Si Si Si O O O O O O Si O Si Si Si O Si Si O O O Si O O O O O O O Hf O O Hf O O O Hf Hf O Hf O Hf Hf Hf Hf O Hf O O Hf O O O Hf Hf Hf O O O O O O O O O O O O Hf Hf O Hf Hf O O O Hf O O Hf O O O O O Hf O O O O O O Hf O O Hf O O O O Hf Li Li O O O O U O O O O O O O U O O O U Li U Li", "tags": "0000001010011001100101110011100000010111111100110101001010111010101111111112112222111122112121221122222111122212112212111111212121221221221122221111111111111111111111", "positions_angstrom": [[5.554, 1.892, 6.293], [6.562, 4.452, 5.785], [10.26, 9.547, 7.731], [0.335, 1.472, 8.849], [4.855, 10.169, 7.658], [3.696, 0.195, 5.317], [10.358, 5.854, 12.972], [0.95, 10.071, 5.404], [3.03, 9.141, 11.581], [6.982, 8.707, 7.759], [5.445, 3.518, 6.588], [3.909, 7.564, 13.724], [0.473, 8.771, 15.314], [2.313, 3.588, 6.221], [0.058, 5.784, 7.996], [4.821, 6.625, 9.833], [2.254, 5.936, 11.899], [0.138, 5.9, 6.382], [1.889, 1.726, 8.453], [4.212, 8.304, 12.359], [4.656, 7.613, 8.563], [1.426, 4.37, 9.999], [8.627, 9.763, 16.741], [7.293, 3.532, 10.038], [2.177, 0.62, 5.777], [10.296, 10.442, 9.059], [7.876, 8.485, 16.009], [0.926, 0.229, 12.223], [9.164, 2.166, 11.462], [8.821, 9.131, 5.7], [3.919, 3.954, 6.13], [5.776, 3.847, 8.177], [0.394, 7.495, 6.032], [2.238, 0.575, 7.386], [6.264, 9.827, 5.517], [5.608, 0.042, 11.351], [7.304, 8.705, 6.145], [3.311, 2.231, 11.264], [0.197, 5.326, 9.524], [9.231, 0.317, 15.606], [8.998, 10.48, 10.028], [6.221, 5.849, 9.896], [4.805, 7.28, 11.285], [2.766, 4.934, 10.712], [7.601, 5.665, 6.228], [6.919, 4.729, 8.981], [8.589, 0.585, 11.507], [5.345, 9.495, 12.591], [7.612, 5.646, 7.85], [3.508, 5.756, 9.564], [9.173, 5.46, 5.781], [8.965, 10.218, 12.811], [2.057, 3.175, 7.769], [10.387, 9.056, 6.188], [0.965, 9.605, 9.901], [5.102, 0.3, 6.174], [8.832, 5.578, 13.457], [5.566, 8.991, 8.523], [9.468, 4.445, 10.018], [1.446, 9.459, 11.43], [8.538, 3.625, 11.051], [7.103, 7.134, 5.69], [8.338, 9.982, 19.905], [1.957, 2.213, 5.355], [0.795, 6.665, 11.963], [1.336, 4.87, 5.871], [5.684, 9.648, 9.996], [4.834, 7.275, 20.127], [3.812, 3.767, 11.081], [0.233, 6.661, 10.432], [2.686, 1.687, 9.856], [7.0, 0.797, 11.509], [5.761, 3.018, 15.619], [1.402, 6.946, 20.031], [10.407, 2.142, 14.035], [1.351, 7.368, 22.15], [8.255, 4.478, 12.389], [1.328, 1.786, 20.037], [8.351, 6.002, 23.626], [10.101, 4.703, 23.255], [4.854, 2.119, 22.154], [4.854, 5.999, 23.623], [0.21, 10.328, 14.157], [5.465, 7.24, 15.978], [2.292, 2.564, 14.565], [6.542, 6.358, 19.43], [6.599, 9.952, 23.252], [6.604, 4.706, 23.253], [10.262, 4.296, 18.963], [6.856, 0.671, 19.508], [6.6, 8.479, 21.861], [5.115, 4.909, 19.334], [1.35, 2.117, 22.155], [3.236, 7.196, 17.918], [1.35, 8.808, 23.676], [8.349, 0.75, 23.63], [3.265, 6.103, 19.541], [10.158, 0.23, 19.468], [10.099, 9.953, 23.254], [3.102, 3.228, 21.869], [10.101, 3.229, 21.867], [8.348, 8.808, 23.673], [4.855, 3.559, 23.68], [5.199, 10.131, 15.557], [8.403, 6.941, 20.024], [5.855, 2.305, 17.476], [2.577, 4.314, 18.908], [4.848, 0.75, 23.625], [10.101, 8.479, 21.863], [3.101, 8.48, 21.863], [8.28, 3.296, 16.961], [8.351, 7.367, 22.148], [4.413, 3.241, 18.471], [6.309, 8.114, 18.356], [4.85, 7.367, 22.149], [3.102, 4.703, 23.256], [1.499, 9.771, 19.22], [1.352, 5.998, 23.624], [1.017, 3.118, 16.192], [7.352, 6.386, 15.794], [2.877, 9.448, 16.78], [7.408, 5.801, 17.672], [1.149, 2.954, 18.261], [4.217, 4.239, 16.616], [8.352, 3.56, 23.68], [2.928, 1.819, 18.026], [10.098, 5.95, 21.668], [9.842, 9.454, 17.766], [8.351, 2.116, 22.155], [4.796, 1.965, 20.049], [1.35, 3.557, 23.683], [3.094, 0.701, 21.669], [8.117, 2.085, 20.014], [3.101, 5.952, 21.669], [10.097, 0.701, 21.67], [3.063, 0.498, 19.539], [4.851, 8.807, 23.676], [6.598, 0.701, 21.669], [10.154, 6.149, 19.467], [0.172, 6.889, 17.616], [1.348, 0.748, 23.628], [6.603, 5.951, 21.666], [6.604, 3.23, 21.866], [3.1, 9.954, 23.254], [0.511, 2.031, 12.078], [8.805, 3.126, 18.734], [10.098, 1.649, 18.064], [4.236, 2.136, 14.742], [7.438, 2.381, 14.692], [2.277, 2.409, 12.494], [5.46, 9.166, 17.07], [8.857, 4.95, 14.97], [4.865, 10.214, 18.886], [7.35, 0.004, 17.495], [4.507, 1.2, 11.537], [7.947, 6.893, 13.731], [6.0, 4.992, 14.96], [2.206, 6.681, 15.639], [1.483, 8.255, 17.116], [2.98, 4.523, 14.225], [0.795, 8.232, 12.338], [1.973, 0.598, 14.678], [3.926, 5.915, 15.22], [7.853, 8.788, 13.677], [9.275, 2.684, 15.559], [3.923, 0.26, 14.322]]}, "structure_after_r2SCAN": {"cell_angstrom": [10.5, 10.5, 29.0], "elements": "O O O O O O O O O O Si O O Si O Si O Si Si Si O O Si O Si Si O O O O O O O O O Si Si Si Si O O O O Si Si Si Si O O O O O O Si O Si Si Si O Si Si O O O Si O O O O O O O Hf O O Hf O O O Hf Hf O Hf O Hf Hf Hf Hf O Hf O O Hf O O O Hf Hf Hf O O O O O O O O O O O O Hf Hf O Hf Hf O O O Hf O O Hf O O O O O Hf O O O O O O Hf O O Hf O O O O Hf Li Li O O O O U O O O O O O O U O O O U Li U Li", "tags": "0000001010011001100101110011100000010111111100110101001010111010101111111112112222111122112121221122222111122212112212111111212121221221221122221111111111111111111111", "positions_angstrom": [[5.554, 1.892, 6.293], [6.562, 4.452, 5.785], [10.26, 9.547, 7.731], [0.335, 1.472, 8.849], [4.855, 10.169, 7.658], [3.696, 0.195, 5.317], [10.398, 5.884, 13.014], [0.95, 10.071, 5.404], [3.065, 9.178, 11.577], [6.982, 8.707, 7.759], [5.445, 3.518, 6.588], [3.889, 7.597, 13.723], [0.492, 8.842, 15.276], [2.313, 3.588, 6.221], [0.058, 5.784, 7.996], [4.82, 6.616, 9.826], [2.26, 5.939, 11.855], [0.138, 5.9, 6.382], [1.889, 1.726, 8.453], [4.231, 8.32, 12.355], [4.656, 7.613, 8.563], [1.432, 4.363, 9.991], [8.608, 9.824, 16.67], [7.265, 3.539, 10.049], [2.177, 0.62, 5.777], [10.296, 10.442, 9.059], [7.85, 8.544, 15.955], [0.96, 0.242, 12.247], [9.154, 2.163, 11.41], [8.821, 9.131, 5.7], [3.919, 3.954, 6.13], [5.776, 3.847, 8.177], [0.394, 7.495, 6.032], [2.238, 0.575, 7.386], [6.264, 9.827, 5.517], [5.599, 0.038, 11.346], [7.304, 8.705, 6.145], [3.308, 2.224, 11.262], [0.193, 5.301, 9.513], [9.155, 0.378, 15.52], [8.969, 10.479, 9.981], [6.233, 5.865, 9.891], [4.755, 7.246, 11.287], [2.781, 4.92, 10.69], [7.601, 5.665, 6.228], [6.919, 4.729, 8.981], [8.549, 0.606, 11.442], [5.451, 9.426, 12.542], [7.612, 5.646, 7.85], [3.53, 5.719, 9.529], [9.173, 5.46, 5.781], [8.93, 10.231, 12.734], [2.057, 3.175, 7.769], [10.387, 9.056, 6.188], [0.968, 9.628, 9.915], [5.102, 0.3, 6.174], [8.844, 5.631, 13.405], [5.566, 8.991, 8.523], [9.47, 4.367, 9.913], [1.476, 9.475, 11.437], [8.546, 3.627, 11.008], [7.103, 7.134, 5.69], [8.377, 10.028, 19.837], [1.957, 2.213, 5.355], [0.805, 6.662, 11.95], [1.336, 4.87, 5.871], [5.689, 9.65, 9.988], [4.814, 7.343, 20.009], [3.827, 3.755, 11.081], [0.169, 6.614, 10.45], [2.693, 1.684, 9.849], [6.968, 0.846, 11.459], [5.628, 3.088, 15.49], [1.424, 7.018, 19.915], [10.285, 2.299, 13.93], [1.361, 7.422, 22.059], [8.319, 4.53, 12.318], [1.333, 1.826, 19.94], [8.361, 6.056, 23.535], [10.111, 4.757, 23.164], [4.864, 2.172, 22.062], [4.864, 6.053, 23.531], [0.125, 10.381, 14.119], [5.461, 7.35, 15.905], [2.17, 2.717, 14.493], [6.542, 6.427, 19.338], [6.609, 10.005, 23.161], [6.614, 4.76, 23.162], [10.279, 4.358, 18.913], [6.886, 0.696, 19.47], [6.61, 8.533, 21.769], [5.127, 4.966, 19.246], [1.36, 2.171, 22.064], [3.205, 7.053, 17.684], [1.36, 8.862, 23.584], [8.359, 0.804, 23.539], [3.271, 6.135, 19.455], [10.18, 0.296, 19.375], [10.109, 10.007, 23.162], [3.112, 3.282, 21.778], [10.111, 3.283, 21.776], [8.358, 8.862, 23.581], [4.865, 3.613, 23.589], [5.267, 10.267, 15.497], [8.406, 6.983, 19.93], [5.819, 2.404, 17.314], [2.593, 4.334, 18.876], [4.858, 0.803, 23.534], [10.111, 8.532, 21.772], [3.111, 8.534, 21.772], [8.285, 3.372, 16.927], [8.361, 7.421, 22.057], [4.421, 3.297, 18.393], [6.331, 8.201, 18.278], [4.86, 7.421, 22.058], [3.112, 4.757, 23.164], [1.534, 9.824, 19.066], [1.362, 6.052, 23.532], [0.922, 3.302, 16.122], [7.319, 6.445, 15.702], [2.962, 9.426, 16.619], [7.368, 5.872, 17.572], [1.152, 3.026, 18.171], [4.139, 4.322, 16.566], [8.362, 3.614, 23.589], [2.926, 1.872, 17.918], [10.108, 6.004, 21.577], [9.838, 9.517, 17.677], [8.361, 2.17, 22.064], [4.796, 2.01, 19.949], [1.36, 3.61, 23.592], [3.104, 0.755, 21.578], [8.124, 2.132, 19.92], [3.111, 6.006, 21.578], [10.107, 0.754, 21.579], [3.068, 0.575, 19.453], [4.861, 8.861, 23.585], [6.608, 0.755, 21.578], [10.163, 6.206, 19.398], [0.142, 6.955, 17.539], [1.358, 0.802, 23.536], [6.613, 6.005, 21.574], [6.614, 3.284, 21.775], [3.11, 10.008, 23.162], [0.491, 2.038, 12.001], [8.848, 3.176, 18.674], [10.107, 1.716, 17.97], [4.042, 2.152, 14.792], [7.374, 2.48, 14.651], [2.233, 2.453, 12.454], [5.506, 9.261, 16.987], [8.798, 5.003, 14.918], [4.856, 10.264, 18.794], [7.352, 0.08, 17.441], [4.479, 1.173, 11.552], [7.943, 6.944, 13.634], [5.902, 5.088, 14.913], [2.047, 6.764, 15.493], [1.476, 8.282, 17.032], [2.97, 4.647, 14.206], [0.825, 8.232, 12.303], [1.706, 0.798, 14.844], [3.843, 6.035, 15.278], [7.654, 8.837, 13.455], [9.219, 2.764, 15.502], [3.442, 0.3, 15.246]]}, "run_times": ["melt and quench of 2 cells with the learned potential PET-MAD, 64 runs (166 atoms): 2,204 to 5,526 s each on 4 vCPUs (AMD EPYC, Intel Xeon).", "r²SCAN relaxation, 127 runs (166 atoms): 460 to 5,782 s each on 16 vCPUs (AMD EPYC, Intel Xeon).", "HSE06 single point, 4 runs (166 atoms): 668 to 1,312 s each on 16 vCPUs (AMD EPYC, Intel Xeon)."]}